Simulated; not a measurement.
{"formula": "CaY3Zn2", "space_group": "P4/mmm", "property": "Bader charges", "method": {"name": "r²SCAN, with Bader's analysis of the density", "program": "our DFT code", "known_error": "In our tests on over 100 crystals, our DFT code's and VASP's mean charges of an element differed by 0.01 e in the median, and by about 0.3 e at most, in perchlorates, where our DFT code's match a calculation with all the electrons."}, "notes": ["Sites are numbered by element in the order of the structure's list, and are given only where an element's atoms differ by 0.05 e or more.", "A Bader charge is not an oxidation state: in a salt it's usually smaller, and in an alloy it also counts how the atoms share the space.", "Our own script averages the atoms' charges, and gives any maximum of the density on a bond between two like atoms of a non-metal or metalloid to those atoms.", "Electrons between the atoms, as in an electride, count as an atom's unless the density has a maximum there."], "caution": "The crystal's structure or ground state is in some doubt; see the notes after the results.", "values": {"mean_charges_e": {"Ca": 1.07, "Y": 0.81, "Zn": -1.74}, "charges_of_unlike_sites_e": {"Y1": 1.45, "Y2": 0.48}, "mean_basin_volumes_Å3": {"Ca": 20.1, "Y": 27.8, "Zn": 30.7}}, "structure": {"cell": {"a": 3.596, "c": 12.769}, "sites": [["Ca", "1a", 0, 0, 0], ["Y", "1d", 0.5, 0.5, 0.5], ["Y", "2h", 0.5, 0.5, 0.2287], ["Zn", "2g", 0, 0, 0.3622]], "relaxed_in": "r²SCAN", "starting_structure": "a calculated one from the Alexandria database"}, "ground_state": {"method": "r²SCAN", "program": "our DFT code", "energy_above_hull_meV_per_atom": 51, "magnetic_order": "ferromagnetic", "kind_of_order_is_decided_in_this_method": false}, "notes_on_the_results": {"notes": ["The remaining notes are on the crystal's structure and ground state.", "The magnetic order is undecided, since a rougher run with opposed spins, which are slight within the atomic spheres, ended near or below parallel spins and wasn't followed up. DFT often gives a metal weak moments that the real one lacks, so this one's may not be real."]}, "run_times": {"this_property": ["Our DFT code, r²SCAN single point with Bader charges (6 atoms, 512 k-points, spin-polarised): 67 s on 4 vCPUs (AMD EPYC)."]}}